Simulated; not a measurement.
{"formula": "Ba2EuCu3O7", "space_group": "Pmmm", "property": "magnetic ground state among collinear orders", "method": {"name": "r²SCAN", "program": "dft", "known_error": "On compounds whose moments are Eu's in our tests, it told rightly whether a magnet has a net moment or is an antiferromagnet in 40 of 65, gave a net moment to 25 of the 51 antiferromagnets, and gave moments to all 6 that have no magnetic order. Its competing phases and elements may have used one too. Put on one zero, their energies agreed within 0.13 meV per atom in nine of ten, but about one magnetic run in fifty ended in another state."}, "notes": ["The moments are spins alone, and a site's is that within a sphere whose radius is about 0.4 of its atom's shortest bond.", "A label such as Cu2 counts that element's sites, in the structure's order.", "r²SCAN puts Eu's filled 4f levels too high, which narrows the gap of a compound of divalent Eu or closes it, and its volume can be 5% too small. It also binds trivalent Eu too weakly, by about 0.6 eV for each Eu atom beyond its usual error, in our test against measurement. r²SCAN binds monovalent Cu in oxides too weakly against divalent Cu and the metal, by about 0.1 eV for each Cu atom in our test against measurement. So it makes Cu₂O unstable against CuO and Cu, though the real one is stable.", "Without a U, r²SCAN can turn an insulating oxide or halide with moments into a metal.", "r²SCAN can give a metal moments that are too large, or that the real one lacks, and can choose the wrong order."], "caution": "Some of these results are doubtful; see the notes after them.", "values": {"magnetic_order": "antiferromagnetic", "kind_of_order_is_decided_in_this_method": true, "net_moment_μB_per_formula_unit": 0.0, "site_moments_μB": {"Eu": [6.02, -6.02], "Cu2": [0.42, -0.42]}, "list_of_orders": [{"order": "the ground state's order (spins opposed in all of the Cu2–Cu2 pairs at 3.47 Å, all at 3.84 Å, all at 3.88 Å, all of the Eu–Eu pairs at 3.84 Å and all at 3.88 Å)", "energy_meV_per_magnetic_atom": -50}, {"order": "spins opposed in none of the Cu2–Cu2 pairs at 3.47 Å, all at 3.84 Å, all at 3.88 Å, all of the Eu–Eu pairs at 3.84 Å and all at 3.88 Å", "energy_meV_per_magnetic_atom": -45}, {"order": "parallel spins (no moment on Cu)", "energy_meV_per_magnetic_atom": 0}]}, "structure": {"cell": {"a": 3.841, "b": 3.882, "c": 11.678}, "sites": [["Ba", "2q", 0, 0, 0.319], ["Eu", "1a", 0, 0, 0], ["Cu", "1h", 0.5, 0.5, 0.5], ["Cu", "2t", 0.5, 0.5, 0.1484], ["O", "1d", 0.5, 0, 0.5], ["O", "2r", 0, 0.5, 0.1269], ["O", "2s", 0.5, 0, 0.1265], ["O", "2t", 0.5, 0.5, 0.3419]], "relaxed_in": "r²SCAN", "starting_structure": "a calculated one from the Materials Project"}, "ground_state": {"method": "r²SCAN", "program": "dft", "energy_above_hull_meV_per_atom": 1}, "notes_on_the_results": {"notes": ["By their coarse meshes of k-points, the list's energies can be several meV off.", "Its Eu has a moment of about 6 μB, which marks it as trivalent, or nearly so. The real trivalent ion has no moment in its ground state, since its orbital moment, which is left out here, cancels its spin. r²SCAN also puts its one empty majority-spin 4f level at or just above the Fermi level, which closes any real gap or makes it far too narrow.", "Spins are opposed in all of the Eu–Eu pairs at 3.84 Å and in all at 3.88 Å. The spins form alternating (111) layers, 2.7 Å apart. The pairs of Cu spins that O bridges at over 140° are Cu–O–Cu at 3.84 Å (165°) and 3.88 Å (165°), all opposed.", "This is the lowest state found from 12 collinear starts. The list's distances and energies, per Eu, are from rougher runs with fewer k-points, on the structure relaxed from parallel spins. With the two compared states relaxed and with the full k-points, this state lies 55 meV per Eu below parallel spins. The list leaves out further states, from +0.8 up."]}}